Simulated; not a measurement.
{"formula": "Fr2CuAmCl6", "space_group": "Fm-3m", "property": "relaxed structure and formation energy", "method": {"name": "r²SCAN+rVV10", "program": "dft", "known_error": "On compounds of Pa to Cm in our tests, with or without rVV10, it missed over 50 measured formation enthalpies by 0.07 to 0.08 eV per atom and 147 volumes by 2.2% on average."}, "notes": ["DFT took every step of the relaxation. No distortion of lower symmetry was looked for, except any that an order of spins or orbitals brings, so the crystal may be unstable against one.", "The values with spin–orbit coupling rest on a further run, with no atom moved and the spins started along c. All the others leave it out. With Pa to Cm we haven't tested the coupling's effect on the formation energy against measurement, and it can differ much between functionals and between programs.", "The hull is built from a list of measured and predicted phases of these elements, in the same method. Most of those were relaxed by a learned potential and then loosely by DFT, which in a few left the potential's cell as it was.", "The density takes Am's mass number as 243.", "The states at the Fermi level are averaged over about 0.1 eV.", "Our list of phases has no other structure of this formula, so none was compared.", "Nearly all the compounds of Am and Fr from which the hull is built are copies of like elements' compounds, so a missing competing phase is likelier than usual.", "r²SCAN binds monovalent Cu in halides too weakly against divalent Cu and the metal, by 0.3 to 0.5 eV for each Cu atom in our tests against measurement. So it makes the real CuCl, CuBr and CuI unstable, and halides with less Cu too stable.", "A partly filled 5f shell has several states in r²SCAN, and a calculation can end in one that is up to 0.1 eV per atom above the lowest, with another gap and another ranking of the magnetic orders. In our tests, r²SCAN's volumes for metals with moments on americium ran from 4 to 15% too large. In our tests against measurement, r²SCAN bound trivalent americium too weakly, by about 0.8 eV for each Am atom, and tetravalent by 0.4. So it can make americium divalent where it really isn't.", "The moments on americium are the spins alone, without the orbital moment. In trivalent americium, the usual kind, the orbital moment cancels the spin, so americium may really have no moment.", "Francium and americium have no stable isotopes, so this crystal is radioactive.", "DFT can miss strong correlation in the 5f bands of americium, so the real states at the Fermi level may be quite different.", "Without a U, r²SCAN+rVV10 can turn an insulating oxide or halide with moments into a metal.", "r²SCAN+rVV10 can give a metal moments that are too large, or that the real one lacks, and can choose the wrong order."], "caution": "Some of these results are doubtful; see the notes after them.", "structure": {"cell": {"a": 10.482}, "sites": [["Fr", "8c", 0.25, 0.25, 0.25], ["Cu", "4a", 0, 0, 0], ["Am", "4b", 0.5, 0.5, 0.5], ["Cl", "24e", 0.2395, 0, 0]], "relaxed_in": "r²SCAN+rVV10", "before_relaxation": {"source": "a guess, made by putting other elements into another crystal's structure, with its cell estimated from like compounds, by learned potentials and a fit to DFT's volumes", "space_group": "Fm-3m", "cell": {"a": 10.602}, "sites": [["Fr", "8c", 0.25, 0.25, 0.25], ["Cu", "4a", 0, 0, 0], ["Am", "4b", 0.5, 0.5, 0.5], ["Cl", "24e", 0.2448, 0, 0]]}}, "values": {"formation_energy_eV_per_atom": -2.04, "energy_above_hull_meV_per_atom": 1, "band_gap_eV": 0.0, "states_at_fermi_level_per_eV_per_atom": 0.4, "unenhanced_sommerfeld_coefficient_mJ_per_K2_per_mol_of_atoms": 0.94, "density_g_per_cm3": 5.57, "volume_Å3_per_atom": 28.79, "magnetic_order": "ferromagnetic", "kind_of_order_is_decided_in_this_method": true, "net_moment_μB_per_formula_unit": 6.0, "formation_energy_with_spin_orbit_eV_per_atom": -2.046, "band_gap_with_spin_orbit_eV": 0.0, "states_at_fermi_level_with_spin_orbit_per_eV_per_atom": 0.37, "dimensions_of_bonding": 3, "is_polar": false, "nearest_neighbours_Å": {"Cu–Cl": 2.51, "Am–Cl": 2.73, "Fr–Cl": 3.71}, "neighbours": {"Fr": "12 Cl at 3.71 Å [FrCl₁₂ cuboctahedron]", "Cu": "6 Cl at 2.51 Å [CuCl₆ octahedron]", "Am": "6 Cl at 2.73 Å [AmCl₆ octahedron]", "Cl": "1 Cu at 2.51 Å, 1 Am at 2.73 Å and 4 Fr at 3.71 Å"}, "lowest_mixture_of_other_formulas": [{"formula": "Fr2AmCl5", "space_group": "Pnma", "share_of_atoms": 0.533, "formation_energy_eV_per_atom": -2.39, "structure_is_by_analogy": true}, {"formula": "FrCuCl3", "space_group": "P6_122", "share_of_atoms": 0.25, "formation_energy_eV_per_atom": -1.452, "structure_is_by_analogy": true}, {"formula": "FrAm2Cl7", "space_group": "Pnma", "share_of_atoms": 0.167, "formation_energy_eV_per_atom": -2.416, "structure_is_by_analogy": true}, {"formula": "Cu", "share_of_atoms": 0.05}], "energy_above_that_mixture_meV_per_atom": 1}, "notes_on_the_results": {"notes": ["One compound that might be among its lowest competing phases, Fr₃Am₅Cl₁₈ (structure by analogy, space group P-6, with 26 atoms in its primitive cell), went uncalculated, so the energy above the hull may be too low.", "Through its 6 Cl, Cu shares corners with 6 Am. Through its 6 Cl, Am shares corners with 6 Cu. That count leaves out Fr.", "The formation energy is relative to bcc Fr (a calculated form, as the solid has never been made), fcc Cu, double hcp Am (antiferromagnetic in r²SCAN+rVV10, unlike the real metal) and Cl₂ molecules.", "The relaxed crystal is itself among the listed phases, one built by analogy with a form of Cs₂SmCuCl₆.", "A distortion to a lower symmetry strains the crystal by up to 0.6% and shifts atoms by up to 0.02 Å, which is averaged out in the structure that is given."]}, "run_times": {"relaxation_and_ground_state": ["r²SCAN+rVV10 single point, 12 runs (10 atoms, spin-polarised): from 31 s (4×4×4 k-mesh, light settings) to 66 s (128 k-points, light settings) on 4 vCPUs (Intel Xeon), summing to 10 min.", "r²SCAN+rVV10 single point, 10 runs (spin-polarised): from 14 s (10 atoms, 7×7×7 k-mesh) to 2.8 min (20 atoms, 24 k-points) on 16 vCPUs, summing to 9.5 min.", "r²SCAN+rVV10 relaxation, 7 runs (spin-polarised): from 63 s (10 atoms, 7×7×7 k-mesh, 2 steps) to 29 min (20 atoms, 72 k-points, 19 steps) on 16 vCPUs (Intel Xeon), summing to 60 min.", "r²SCAN+rVV10 single point with band energies, 3 runs (10 atoms, 7×7×7 k-mesh, spin-polarised): from 45 s (bands at 33 k-points) to 98 s (bands at 35 k-points) on 16 vCPUs (Intel Xeon), summing to 3.8 min.", "r²SCAN+rVV10 single point with density of states (10 atoms, 4×4×4 k-mesh, 8×8×8 k-mesh for the density of states, spin-polarised): 38 s on 16 vCPUs (Intel Xeon).", "r²SCAN+rVV10+SOC single point with density of states (10 atoms, 4×4×4 k-mesh, 8×8×8 k-mesh for the density of states): 16 min on 16 vCPUs (Intel Xeon).", "Together these used 25 vCPU-hours."]}}